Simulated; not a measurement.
{"formula": "MgZr3PdPt2Al2", "space_group": "Amm2", "property": "surface energy and work function", "of": {"face": "(0 1 0)", "termination": "half a plane of MgZrPd, with Al at 1.61 Å beneath it as cut"}, "method": {"name": "r²SCAN on a slab", "program": "dft", "known_error": "In our r²SCAN tests, work functions were 0.2 eV too low on average and up to 0.7 (37 faces of 16 crystals), and five elements' mean surface energies within 21% of measurement; compounds' are untested."}, "notes": ["The surface stress is rough: in our test on one face of a metal, it went from 0.8 to 1.9 N/m with the mesh and the thickness.", "The cut leaves half of one plane on each side, and a face that ends in a whole plane can have very different values.", "The cut breaks 15.4 Mg–Zr (3.06 to 3.16 Å), 7.7 Pd–Al (2.54 Å), 7.7 Zr–Al (3.15 Å), 7.7 Zr–Pt (2.85 Å), 3.8 Mg–Al (3.17 Å), 3.8 Mg–Pt (2.80 Å) and 3.8 Zr–Pd (3.03 Å) bonds per nm², for the two new faces together.", "The slab is bare and stoichiometric. A learned potential (PET-OMat) chose its cut and starting positions, from which r²SCAN relaxed it. A reconstruction may have been missed, and no other thickness was tried.", "The values leave out spin–orbit coupling."], "structure": {"cell": {"a": 3.593, "b": 12.532, "c": 7.24}, "sites": [["Mg", "2a", 0, 0, 0], ["Zr", "2b", 0.5, 0, 0.3425], ["Zr", "4e", 0.5, 0.2057, 0.9554], ["Pd", "2b", 0.5, 0, 0.7342], ["Pt", "4d", 0, 0.1687, 0.2532], ["Al", "4d", 0, 0.1287, 0.6229]], "relaxed_in": "r²SCAN", "starting_structure": "a calculated one from the Open Quantum Materials Database", "slab": {"atoms": 36, "thickness_A": 12.5, "surface_cell": {"a": 3.59, "b": 14.48, "gamma": 90.0}}}, "values": {"surface_energy_J_per_m2": 1.9, "work_function_eV": 3.39, "tensile_surface_stress_averaged_over_directions_N_per_m": 1.5, "outer_atoms_move_out_from_slab_middle_A": {"Mg": -0.01, "Pd": -0.26, "Zr": -0.34}}, "ground_state": {"method": "r²SCAN", "program": "dft", "energy_above_hull_meV_per_atom": 9, "magnetic_order": "none"}, "notes_on_the_results": {"notes": ["Another cut of this face gives 1.87 J/m², as the mean of its two sides."]}, "run_times": {"this_property": ["The learned potential PET-OMat, first guess at the structure, which DFT may not use (9 atoms): 10 s on 4 vCPUs (AMD EPYC).", "The learned potential PET-OMat, screening and relaxations of candidate slabs, 3 runs (at most 112 atoms): from 36 s (1 face) to 3.6 min (12 faces) on 16 vCPUs (AMD EPYC), summing to 4.9 min.", "r²SCAN relaxation in a fixed cell, 5 runs (cell with vacuum): from 25 s (18 atoms, 55 k-points, 6 steps) to 94 s (45 atoms, 25 k-points, 6 steps) on 16 vCPUs, summing to 4.0 min.", "r²SCAN single point, 9 runs: from 21 s (18 atoms, 128 k-points, cell with vacuum) to 4.3 min (45 atoms, 49 k-points, cell with vacuum) on 16 vCPUs, summing to 8.5 min.", "Together these used 4.6 vCPU-hours.", "These runs were for 5 cuts of its faces together."]}}